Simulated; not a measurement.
{"formula": "PbThV2O8", "space_group": "I-4m2", "property": "spin–orbit splittings at the band edges", "method": {"name": "r²SCAN with spin–orbit coupling", "program": "dft", "known_error": "In our tests on 11 semiconductors with no atom heavier than tellurium, r²SCAN's split-off energies were typically 5% under the measured ones (in Carrier and Wei, arXiv:cond-mat/0403409), while its gaps are usually too narrow, and its spin splittings have had only one test against measurement (Sakano et al., arXiv:1205.3005)."}, "notes": ["The bands, and so the gap, were made self-consistent with spin–orbit coupling, with no atom moved.", "Coordinates of k are in the reciprocal axes of the conventional cell.", "The remaining notes are on the crystal's structure and ground state.", "In our tests on thirteen oxides of pentavalent V, the gap in r²SCAN was from 13% narrower than the measured one to 30% wider, and more often wider."], "structure": {"cell": {"a": 7.441, "c": 6.519}, "sites": [["Pb", "2a", 0, 0, 0], ["Th", "2c", 0, 0.5, 0.25], ["V", "2b", 0, 0, 0.5], ["V", "2d", 0, 0.5, 0.75], ["O", "8i", 0.1851, 0, 0.6575], ["O", "8i", 0.329, 0, 0.0745]], "relaxed_in": "r²SCAN", "starting_structure": "a calculated one from the Materials Project"}, "values": {"r²SCAN_gap_without_the_coupling_eV": 2.52, "r²SCAN_gap_with_the_coupling_eV": 2.49, "valence_top_at": "zone-boundary point k = (0.5, 0.5, 0.5)", "conduction_bottom_at": "Γ", "valence_spin_splitting_meV": 31, "conduction_spin_splitting_meV": 0, "conduction_spin_splitting_coefficient_α_eV_Å": "under 0.05"}, "ground_state": {"method": "r²SCAN", "program": "dft", "energy_above_hull_meV_per_atom": 0, "magnetic_order": "none"}, "notes_on_the_results": {"notes": ["Without the coupling, neither edge is a threefold level that lies clear of the other bands, so no split-off energy is given.", "Spins at the valence edge: the band's two branches lie 31 meV apart, with their spins along [0 0 1]. The edge is a valley away from the k-points at which time reversal makes them meet, so it has no linear coefficient. Of such points the band comes nearest to the edge at the zone-boundary point k = (0.5, 0, 0.5), 254 meV lower, near which its branches part by 2αk, with α of 0.10 eV Å along [0 1 0], 0.07 roughly along [1 0 1], and next to nothing at right angles to both.", "Spins at the conduction edge: the band's two branches lie within 1 meV of each other. Near Γ they have no splitting that is linear in k, or one with a coefficient under 0.05 eV Å."]}, "run_times": {"this_property": ["r²SCAN+SOC single point with band energies (12 atoms, 45 k-points, with a search for the band edges over many further k-points): 14 s on 16 vCPUs (AMD EPYC)."]}}